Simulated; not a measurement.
{"formula": "Bi2O2(SeO4)", "space_group": "Ccce", "property": "point defect", "of": {"defect": "Pb on Bi's site"}, "method": {"name": "DD-RSH-CAM supercell at one k-point, with the atoms held where r²SCAN left them after a search in PBEsol, and corrected for its size", "program": "VASP 6.6.1, with our DFT code for the band gap and the permittivities, and pydefect 0.10.1 for the correction", "known_error": "Four deep acceptors' levels were 0.4 to 1.2 eV deeper than measured."}, "notes": ["Charges from +1 to −1 were calculated, in a supercell of 72 atoms whose images lie 10.0 Å apart. There, at one mean-value k-point, away from Γ, VASP relaxed nine defect structures with PBEsol, and then, with r²SCAN, the best at each charge that the defect held. A relaxation stops, often at its first step in the second functional, once it is predicted to gain under 4 meV more in the first or 8 meV in the second, and that gain is counted. One that runs out of steps may have up to 50 meV left. The size correction (after Kumagai and Oba) uses a static permittivity of 23 to 63 by axis.", "VASP then ran DD-RSH-CAM on four of the defect's structures and on the perfect cell, with the atoms held. Those are the states that were stable in r²SCAN or might become so, and the hybrid hasn't tested any other charge. The valence-band top is the perfect cell's highest level, moved by r²SCAN's step from its k-point to the true top, and the gap of 4.3 eV is DD-RSH-CAM's by our DFT code. These values leave out spin–orbit coupling, which narrows the ground state's gap by 0.48 eV. DD-RSH-CAM's share of exact exchange falls from 100% at short range to 20% at long range, which is the inverse of the crystal's electronic permittivity, and is half way between at 0.4 Å.", "Spin–orbit coupling is left out, and could move a level in the 6p shell of Pb by half an eV or more, though hardly one in its 6s shell.", "Only the nearest neighbours are listed, so longer bonds may be left out.", "In our tests on nine oxides of Zn, Cd or main-group metals, DD-RSH-CAM's gap was always wider than the measured one, by 0.7 eV on average. So this gap may be too wide, and levels may lie nearer one edge or both than is given.", "The remaining notes are on the crystal's structure and ground state.", "With spin–orbit coupling a gap in r²SCAN is usually too narrow, so it needn't be nearer the real one than the gap without."], "caution": "Some of these results are doubtful; see the notes after them.", "structure": {"origin_choice": 2, "cell": {"a": 5.727, "b": 15.221, "c": 5.746}, "sites": [["Bi", "8f", 0, 0.5788, 0.25], ["Se", "4a", 0, 0.25, 0.25], ["O", "8h", 0.25, 0, 0.0116], ["O", "16i", 0.1569, 0.1803, 0.4063]], "relaxed_in": "r²SCAN", "starting_structure": "a guess, made by putting other elements into another crystal's structure, and relaxing or resizing it with learned potentials"}, "values": {"host_band_gap_eV": 4.33, "stable_charges": null, "transition_levels": [{"charges": "+1/-1", "above_valence_band_eV": null, "below_conduction_band_eV": null}]}, "ground_state": {"method": "r²SCAN", "program": "our DFT code", "energy_above_hull_meV_per_atom": 9, "magnetic_order": "none"}, "notes_on_the_results": {"notes": ["The study in r²SCAN has these doubts. At a charge of +1, but for the move of the valence-band top to HSE06's, holes are bound hardly more deeply than in the perfect crystal, if at all, and may lie on the host. So that charge isn't counted. Whether a charge more positive than −1 is stable isn't known, since that turns on an energy that this method can't give. The hybrid ran only on its structures, so a level beside a charge of +1 isn't settled here either.", "As the Fermi level rises through the gap, the defect's charge seems to go from +1 to −1. (+1/−1) isn't settled, and came out 1.33 eV above the valence-band top and 3.00 eV below the conduction-band bottom. It takes more than one electron at once, but there the charge 0 lies 0.09 eV higher, so near that a negative U isn't shown.", "Counting from the valence-band top, the study from r²SCAN's energies, in HSE06's gap of 3.5 eV, has (+1/−1) at 1.10 eV. That puts (+1/−1) 2.43 eV below HSE06's conduction-band bottom. Not all of that study's levels are settled.", "At a charge of −1, it has 8 O at 2.52 to 2.67 Å, where Bi had 8 O at 2.32 to 2.66 Å. At a charge of +1, it has 8 O at 2.24 to 2.53 Å, where Bi had 8 O at 2.32 to 2.66 Å.", "The remaining notes are on the crystal's structure and ground state.", "Without spin–orbit coupling, a wide gap in r²SCAN of an oxide of Bi is typically within about 10% of the measured edge of absorption."]}, "run_times": {"this_property": ["Our DFT code, r²SCAN DFPT permittivity and Born charges with their ground state (18 atoms, 75 k-points, further k-points of its own for the field's response): 27 s on 16 vCPUs (AMD EPYC).", "Our DFT code, RPA@r²SCAN dielectric matrix at one q-point with its ground state (18 atoms, 4 k-points, 1,045 empty bands, 150 eV screening cutoff): 29 s on 16 vCPUs (AMD EPYC).", "Our DFT code, DD-RSH-CAM single point (18 atoms, 36 k-points): 52 s on 16 vCPUs (AMD EPYC).", "Our DFT code, DD-RSH-CAM's screened stand-in single point with band energies (18 atoms, 36 k-points, bands at 3 k-points): 80 s on 16 vCPUs (AMD EPYC).", "Our DFT code, r²SCAN single point, 2 runs (18 atoms): 10 s (36 k-points) and 22 s (160 k-points) on 4 vCPUs (AMD EPYC).", "Our DFT code, HSE06 single point with band energies (18 atoms, 36 k-points, bands at 3 k-points): 70 s on 16 vCPUs (AMD EPYC).", "Our DFT code, r²SCAN single point with band energies (18 atoms, 72 k-points, bands at 4 k-points): 17 s on 4 vCPUs (AMD EPYC).", "Our DFT code, r²SCAN DFPT Γ-point phonons, permittivity and Born charges with their ground state (18 atoms, 75 k-points, further k-points of its own for the field's response): 56 s on 16 vCPUs (AMD EPYC).", "pydefect, finite-size charge corrections, 17 runs: 2 to 3 s each on 4 vCPUs (AMD EPYC), summing to 37 s.", "Its runs, timed or not, include those on the perfect crystal, and the semilocal search for the defect's structures."]}}